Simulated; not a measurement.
{"formula": "Mg2Sn", "space_group": "Fm-3m", "property": "relaxed structure and ground state", "method": {"name": "OFR2", "program": "VASP 6.6.1", "in_general": "The crystal is relaxed with density functional theory in VASP, a plane-wave PAW code, using OFR2, a meta-GGA functional that takes the density's Laplacian in place of the orbitals' kinetic energy, with spin. DFT starts from a learned potential's guess (PET-MAD or PET-OMat) where that lies near the starting structure, and from the starting structure too where the guess goes far. A few collinear magnetic orders are tried wherever a moment survives, and the relaxation keeps the starting symmetry unless such an order lowers it. All this is at 0 K, for perfectly ordered crystals, without zero-point energy, spin–orbit coupling, a Hubbard U or long-range dispersion forces. VASP gives the energies, forces and stresses, and our own optimiser moves the atoms and the cell, with the stress corrected for the finite cutoff. In our tests 14 of 17 magnets with up to four atoms gave a result, for 4 to 38 core-hours each, and most larger ones hadn't after three hours on 16 CPUs. Its stress missed its energy's slope by enough to move the volumes of elemental H, Mn and Fe by 4 to 5%, and its forces on Zr were noisy by up to 0.08 eV/Å. Two elements that it doesn't take here converged in it to energies that seem too low by over 0.1 eV per atom, and a compound could do the same.", "caveats": ["In our tests this functional took one or more elements, which it isn't run on, to energies that seem too low by over 0.1 eV per atom. A compound could do the same."]}, "structure": {"cell": {"a": 6.699}, "sites": [["Mg", "8c", 0.25, 0.25, 0.25], ["Sn", "4a", 0, 0, 0]], "relaxed_in": "OFR2", "starting_structure": "a measured one from the Crystallography Open Database", "before_relaxation": {"space_group": "Fm-3m", "cell": {"a": 6.759}, "sites": [["Mg", "8c", 0.25, 0.25, 0.25], ["Sn", "4a", 0, 0, 0]]}}, "values": {"volume_Å3_per_atom": 25.06, "density_g_per_cm3": 3.7, "formation_energy_eV_per_atom": -0.233, "band_gap_eV": 0.08, "least_direct_gap_eV": 1.85, "magnetic_order": "none"}, "measured": ["Measured at an unlisted temperature: a = 6.759 Å (Brauer and Tiesler, Zeitschrift für anorganische und allgemeine Chemie 262, 319, 1950; COD 1537878). The relaxed volume is 2.6% smaller."], "notes_on_the_results": {"notes": ["Relaxed Mg₂Sn: space group Fm-3m, 3 atoms in the primitive cell, 25.06 Å³ per atom, 3.70 g/cm³", "Neighbours: Mg has 4 Sn at 2.90 Å and 6 Mg at 3.35 Å. Sn has 8 Mg at 2.90 Å [cube].", "Formation energy: −0.233 eV per atom, from hcp Mg (space group P6_3/mmc) and grey Sn (space group Fd-3m).", "Magnetism: no moments survive from a start with parallel spins.", "Band gap (OFR2): 0.08 eV, indirect, from Γ to X. The least direct gap is 1.85 eV, at Γ."]}, "run_times": {"this_calculation": ["VASP, OFR2 single point, 2 runs (3 atoms): 1.7 min (4×4×4 k-mesh, spin-polarised, light settings) and 7.3 min (7×7×7 k-mesh) on 4 vCPUs (AMD EPYC).", "The learned potential PET-OMat, finite-difference Hessian to precondition DFT's relaxation (3 atoms): 11 s on 4 vCPUs (AMD EPYC).", "VASP, OFR2 relaxation (3 atoms, 7×7×7 k-mesh, 3 steps): 17 min on 4 vCPUs (AMD EPYC).", "VASP, OFR2 single point with band energies (3 atoms, 7×7×7 k-mesh, bands at 131 k-points): 8.8 min on 4 vCPUs (AMD EPYC).", "Together these used 2.3 vCPU-hours."]}}